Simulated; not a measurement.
{"formula": "ThAl2", "space_group": "P6/mmm", "property": "electric field gradients and quadrupole couplings", "method": {"name": "r²SCAN", "program": "dft", "known_error": "In our tests on 74 crystals, 83 quadrupole couplings of various elements lay typically 10% from the measured ones, and within 25% four times in five, though small ones can be far off."}, "notes": ["The gradients are for atoms at rest. Vzz is the tensor's principal value of largest size. A coupling is the size of eQVzz/h, for the isotope's tabulated quadrupole moment Q (Stone, IAEA, INDC(NDS)-0833, 2021).", "Spin–orbit coupling is left out, which can move the gradients at and beside Th. In our tests it moved some heavy elements' by next to nothing, and Bi's in Bi₂Se₃ by over half.", "We haven't compared a gradient at Th with measurement, so the known error doesn't cover it."], "caution": "Some of these results are doubtful; see the notes after them.", "values": {"sites": {"Th": {"Vzz_1e21_V_per_m2": 0.55, "asymmetry": 0.0, "isotope": "229Th", "quadrupole_coupling_size_MHz": 41.5, "highest_NQR_line_MHz": 12.5}, "Al": {"Vzz_1e21_V_per_m2": 0.16, "asymmetry": 0.0, "Vzz_axis": "along c", "isotope": "27Al", "quadrupole_coupling_size_MHz": 0.584, "highest_NQR_line_MHz": 0.175}}}, "structure": {"cell": {"a": 4.403, "c": 4.189}, "sites": [["Th", "1a", 0, 0, 0], ["Al", "2d", "1/3", "2/3", 0.5]], "relaxed_in": "r²SCAN", "starting_structure": "a measured one from the Crystallography Open Database"}, "ground_state": {"method": "r²SCAN", "program": "dft", "energy_above_hull_meV_per_atom": 0, "magnetic_order": "none"}, "notes_on_the_results": {"notes": ["By Löwdin's projections, Al's p orbital along the axis of Vzz holds 0.83 electrons, and the two across it 0.75 each on average. These counts move charge from anions to cations, so they compare only between sites with like neighbours, and to about 0.03 electron. In our tests an imbalance of under 0.2 electron followed the gradient poorly.", "At Th, a coarser mesh of k-points may change the gradient by up to a quarter, or by 0.04 × 10²¹ V/m² where it is small."]}, "run_times": {"this_property": ["r²SCAN single point with electric field gradients (3 atoms, 16,875 k-points): 7 s on 16 vCPUs (AMD EPYC).", "r²SCAN single point with electric field gradients (3 atoms, 7,220 k-points): 10 s on 4 vCPUs (AMD EPYC).", "r²SCAN single point (3 atoms, 3,600 k-points): 7 s on 4 vCPUs (AMD EPYC).", "Together these used 3.0 vCPU-minutes."]}}